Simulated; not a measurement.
{"formula": "Cs2MgV3F12", "space_group": "C2/m", "property": "magnetocrystalline anisotropy and orbital moments", "method": {"name": "r²SCAN with spin–orbit coupling, by second variation with a local stand-in for r²SCAN's exchange–correlation kernel in the spins' response", "program": "dft", "known_error": "On 20 ferromagnetic metals in our tests, given their measured structures and orders, it had the measured easy direction for 15 and the anisotropy constant within a factor of two for 10, but another order can reverse its sign."}, "notes": ["These values belong to the calculated collinear order, which may well not be the real one, and another order would have others.", "The finest k-mesh has 1,000 points, with 158 empty bands and a smearing of 0.1 eV.", "An element's sites are numbered as they come in the structure.", "The remaining notes are on the crystal's structure and ground state.", "r²SCAN+U can choose the wrong magnetic order, or give one to a crystal that really has none.", "With a U, an order of the d orbitals can distort a crystal far more than it really does."], "caution": "The crystal's structure or ground state is in some doubt; see the notes after the results.", "structure": {"cell": {"a": 12.713, "b": 7.361, "c": 7.36, "beta": 124.54}, "sites": [["Cs", "4i", 0.3724, 0, 0.6298], ["Mg", "2a", 0, 0, 0], ["V", "2c", 0, 0, 0.5], ["V", "4e", 0.25, 0.25, 0], ["F", "4i", 0.0629, 0, 0.3171], ["F", "4i", 0.3188, 0, 0.076], ["F", "8j", 0.1235, 0.1915, 0.6761], ["F", "8j", 0.1253, 0.193, 0.071]], "relaxed_in": "r²SCAN+U (U = 1 eV on V)", "starting_structure": "a calculated one from the Alexandria database"}, "values": {"anisotropy_constant_MJ_per_m3": null}, "ground_state": {"method": "r²SCAN+U", "program": "dft", "energy_above_hull_meV_per_atom": 3, "magnetic_order": "ferromagnetic", "kind_of_order_is_decided_in_this_method": false}, "notes_on_the_results": {"notes": ["None of the figures below is given as a value, since it is an oxide or a halide that comes out as a metal, which is often false and then spoils the anisotropy.", "Spin–orbit coupling is added to the collinear state by second variation. In r²SCAN the spin moments within atomic spheres are V2 1.83, V1 1.67 μB. This calculation leaves out the U, so its moments and gap differ from the ground state's. The net spin moment gives μ₀M = 0.29 T.", "The easiest direction comes out as [0.22 0 1]. Spins along b cost 0.192 meV per magnetic atom more, and along [1 0 0.40], the hardest, 0.217. The barrier between the first two is K = 0.325 MJ/m³, to within about 0.306 from the k-points and their smearing.", "Orbital moments within atomic spheres, in second variation, with the spins along [0.22 0 1] and then along b, and positive where parallel to the atom's spin: V2 −0.024 and −0.048; V1 −0.146 and −0.038 μB.", "The remaining notes are on the crystal's structure and ground state.", "The crystal's structure is within 0.1 Å of space group R-3m.", "The crystal's relaxation began in space group R-3m with 18 atoms in the primitive cell, and didn't keep that symmetry.", "The magnetic order is undecided, since an order that lay near or below parallel spins in rougher runs has no final run on this structure.", "The ground state's Fermi level lies about 0.2 eV above a gap of about 0.5 eV, with 1 electron between them for every 18 atoms, and about 0.3 eV below a gap of about 1.3 eV, with 2 holes between them for every 18 atoms.", "The crystal comes out as a metal with its U, which suits insulators: a U favours moments, and an order of charges or orbitals that would open a gap can be missed."]}, "run_times": {"this_property": ["r²SCAN single point with force-theorem magnetic anisotropy, 2 runs (18 atoms, 5×5×5 k-mesh, spin-polarised): 2.1 min and 2.3 min (10×10×10 k-mesh for the non-self-consistent bands) on 16 vCPUs.", "pymatgen, Ewald sums of magnetic dipoles: 1 s on 4 vCPUs (AMD EPYC).", "Together these used 71 vCPU-minutes."]}}